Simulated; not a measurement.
{"formula": "HgBeTe2", "space_group": "I-42d", "property": "point defect", "of": {"defect": "interstitial H"}, "method": {"name": "DD-RSH-CAM supercell at one k-point, with the atoms held where r²SCAN+rVV10 left them after a search in PBEsol, and corrected for its size", "program": "VASP 6.6.1, with our DFT code for the band gap and the permittivities, and pydefect 0.10.1 for the correction", "known_error": "Hydrogen's levels were 0.13 eV from measured ones on average in eight semiconductors."}, "notes": ["Charges from +1 to −1 were calculated, in a supercell of 48 atoms whose images lie 11.3 Å apart. There, at one mean-value k-point, away from Γ, VASP relaxed ten defect structures with PBEsol, and then, with r²SCAN+rVV10, the best at each charge that the defect held. A relaxation stops, often at its first step in the second functional, once it is predicted to gain under 4 meV more in the first or 8 meV in the second, and that gain is counted. One that runs out of steps may have up to 50 meV left. The size correction (after Kumagai and Oba) uses a static permittivity of 14.5 to 15.0 by axis.", "Only its likeliest places were calculated, so a lower one may have been missed. Only the nearest neighbours are listed, so longer bonds may be left out.", "The remaining notes are on the crystal's structure and ground state.", "The gap in r²SCAN+rVV10 is typically 20 to 30% too narrow, by our tests.", "With spin–orbit coupling a gap in r²SCAN+rVV10 is usually too narrow, so it needn't be nearer the real one than the gap without."], "values": {"host_band_gap_eV": 2.12, "stable_charges": [1, -1], "transition_levels": [{"charges": "+1/-1", "above_valence_band_eV": 1.05, "below_conduction_band_eV": 1.08}]}, "structure": {"cell": {"a": 6.127, "c": 11.804}, "sites": [["Hg", "4a", 0, 0, 0], ["Be", "4b", 0, 0, 0.5], ["Te", "8d", 0.3021, 0.25, 0.125]], "relaxed_in": "r²SCAN+rVV10", "starting_structure": "a calculated one from the Alexandria database"}, "ground_state": {"method": "r²SCAN+rVV10", "program": "our DFT code", "energy_above_hull_meV_per_atom": 13, "magnetic_order": "none"}, "notes_on_the_results": {"notes": ["VASP then ran DD-RSH-CAM on three of the defect's structures and on the perfect cell, with the atoms held. Those are the states that were stable in r²SCAN or might become so, and the hybrid hasn't tested any other charge. The valence-band top is the perfect cell's highest level, moved by r²SCAN's step from its k-point to the true top, and the gap of 2.1 eV is DD-RSH-CAM's by our DFT code. These values leave out spin–orbit coupling, which narrows the ground state's gap by 0.27 eV. DD-RSH-CAM's share of exact exchange falls from 100% at short range to 11% at long range, which is the inverse of the crystal's electronic permittivity, and is half way between at 0.4 Å.", "As the Fermi level rises through the gap, the defect's charge goes from +1 to −1. (+1/−1) lies 1.05 eV above the valence-band top and 1.08 eV below the conduction-band bottom. It takes more than one electron at once (negative U), and there the charge 0 lies 0.52 eV higher.", "Counting from the valence-band top, the study from r²SCAN+rVV10's energies, in HSE06's gap of 1.9 eV, has (+1/−1) at 0.91 eV. That puts (+1/−1) 1.00 eV below HSE06's conduction-band bottom.", "At a charge of +1, it has 1 Te at 1.70 Å, and one Hg atom has moved 0.7 Å away from it. At a charge of −1, it has 1 Be at 1.36 Å, and one Be atom has moved 1.2 Å towards it."]}, "run_times": {"this_property": ["Our DFT code, r²SCAN DFPT permittivity and Born charges with their ground state (8 atoms, 5×5×5 k-mesh, 7×7×7 k-mesh for the density and further k-points of its own for the field's response): 41 s on 16 vCPUs (AMD EPYC).", "Our DFT code, RPA@r²SCAN dielectric matrix at one q-point with its ground state (8 atoms, 4 k-points, 924 empty bands, 150 eV screening cutoff): 22 s on 16 vCPUs (AMD EPYC).", "Our DFT code, DD-RSH-CAM single point (8 atoms, 75 k-points): 51 s on 16 vCPUs (AMD EPYC).", "Our DFT code, DD-RSH-CAM's screened stand-in single point with band energies (8 atoms, 75 k-points, bands at 3 k-points): 77 s on 16 vCPUs (AMD EPYC).", "Our DFT code, r²SCAN single point, 2 runs (8 atoms): 9 s (75 k-points) and 15 s (200 k-points) on 4 vCPUs (AMD EPYC).", "Our DFT code, r²SCAN single point with band energies, 3 runs (8 atoms): from 8 s (5×5×5 k-mesh, bands at 4 k-points) to 14 s (75 k-points, bands at 19 k-points) on 4 vCPUs (AMD EPYC), summing to 36 s.", "Our DFT code, HSE06 single point with band energies (8 atoms, 75 k-points, bands at 3 k-points): 49 s on 16 vCPUs (AMD EPYC).", "Our DFT code, r²SCAN DFPT Γ-point phonons, permittivity and Born charges with their ground state (8 atoms, 5×5×5 k-mesh, 7×7×7 k-mesh for the density and further k-points of its own for the field's response): 84 s on 16 vCPUs (AMD EPYC).", "pydefect, finite-size charge corrections, 12 runs: 2 to 3 s each on 4 vCPUs, summing to 26 s.", "Its runs, timed or not, include those on the perfect crystal, and the semilocal search for the defect's structures."]}}